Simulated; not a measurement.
{"material": "amorphous SiO₂/largely crystalline HfO₂ with an oxide layer of 50% Ga and 50% Po", "family": "dipole layers between amorphous silica and largely crystalline hafnia", "design": {"dopant": "Ga", "codopant": "Po", "share": 50}, "added_cations_1e14_per_cm2": {"Ga": 3.63, "Po": 3.63}, "method": "Learned potentials made this structure. NEP89 quenched the two films, and PET-MAD relaxed them, and then, with every mass set to 25 u, melted the middle of the stack at 5000 K, held it at 3200 K for 4.5 ps, cooled it to 1400 K in 9 ps and then to 100 K, and relaxed it. r²SCAN at 500 eV (PAW, Γ point, dipole correction) then relaxed it for up to 12 steps, towards 0.12 eV/Å. Atoms tagged 0 stayed where the potentials put them, and those tagged 2 moved as one body. The undoped stacks' and crystalline oxides' values were calculated beforehand in the DFT code, with the same PAW files. A threshold shift is the vacuum step of a blank, which is the same stack with a layer of HfO₂, less this stack's.", "check_against_measurements": "This method missed its check: for six elements, differences between mean shifts were 0.32 V off, where 0.25 was allowed and predicting no change gives 0.44. That supports a large change's direction, and not its size. The other quantities are unchecked. No measured shift was compared for Ga. No measured shift was compared for Po.", "limits": "There is no silicon channel, gate metal or fixed charge, and the layer was put at the interface by hand. The potentials have no explicit long-range electrostatics. PET-MAD's energies favour large dipoles more than r²SCAN's do, so it probably exaggerates differences between layers. The slab's free faces can set its gap. The melt's height is fixed by an assumed volume for each oxide, which the added thickness mostly repeats.", "note": "This is one small glass. Its step scatters from glass to glass by 0.6 to 1.2 V, depending on the layer, so only the mean of many is a prediction. A state's shares are as the DFT code divides it among the atoms, and another division would give other shares.", "zero_of_the_shifts": "The blank only adds HfO₂ to HfO₂, which should shift nothing, yet its vacuum step lies 0.26 ± 0.05 V from that of the stack with no layer, for an unknown cause. So the zero of these shifts is unsure by about that much, and those from the blank were mostly more negative than the measured ones.", "threshold_shift_of_all_cells_V": {"mean": -0.516, "standard_error": 0.066, "cells": 127, "mean_from_the_stack_with_no_layer": -0.252}, "r2SCAN": {"vacuum_step_hafnia_less_silica_eV": -0.381, "slab_gap_eV": 3.065, "highest_filled_state_shares": {"Si": 0.01, "O": 0.94, "Hf": 0.04, "Po": 0.01, "Ga": 0.0}, "lowest_empty_state_shares": {"Si": 0.01, "O": 0.48, "Hf": 0.01, "Po": 0.47, "Ga": 0.03}, "threshold_shift_V": -0.992, "largest_force_left_eV_per_angstrom": 0.118, "dopants": {"Ga": {"effective_coordination_number": 4.03, "oxygen_bond_angstrom": 1.898, "share_of_its_oxygens_on_Si": 0.46, "share_of_its_oxygens_on_Hf": 0.15}, "Po": {"effective_coordination_number": 3.3, "oxygen_bond_angstrom": 2.052, "share_of_its_oxygens_on_Si": 0.25, "share_of_its_oxygens_on_Hf": 0.42}}, "Si_O_Si_bridges": 41, "oxygens_on_one_Si": 14, "O_O_bonds": 0}, "structure_from_the_learned_potentials": {"cell_angstrom": [10.5, 10.5, 29.0], "elements": "Si Si Si O Si O Si O O O O Si Si Si Si O O Si O Si Si O O Si O Si O O Si O O Si O Si O Si Si O Si Si Si O O O O O O O O Si O O O O Si O O O O O O O O O O O O O O O O O O Hf Hf O O O O O O O O O Hf O O O O O O O O Hf O O O Hf O Hf O O Hf O Hf Hf Hf O O O Hf O O Hf Hf O O Hf O O Hf Hf O O O Hf Hf O O Hf Hf O Hf O O O O Hf Hf O O Hf O O O O O Po O O Ga O O O Po Ga O O Po O O O Ga Po Ga O", "tags": "1011110001110111010111011010011010000100011100000101010010010000010101112111121121112221222121112212112211222222221122221121211112112121121212211111111111111111111111", "positions_angstrom": [[1.032, 4.072, 12.335], [4.583, 10.281, 6.143], [3.526, 5.667, 11.082], [1.989, 0.556, 12.381], [1.15, 9.683, 12.597], [8.216, 3.991, 10.14], [7.96, 3.932, 8.529], [3.571, 0.845, 5.386], [2.392, 4.998, 7.648], [8.299, 3.303, 15.042], [6.169, 6.994, 9.709], [7.417, 7.442, 10.69], [2.43, 1.911, 5.902], [1.277, 7.937, 14.965], [4.881, 2.974, 10.505], [3.822, 2.347, 11.576], [4.439, 0.126, 7.746], [8.771, 1.802, 15.655], [9.932, 1.533, 7.402], [7.62, 3.333, 11.502], [9.427, 9.728, 10.483], [2.221, 5.075, 11.8], [4.771, 2.489, 8.924], [2.392, 1.632, 11.265], [5.405, 5.16, 14.582], [3.667, 1.329, 8.548], [3.15, 6.476, 9.738], [2.744, 3.464, 5.474], [8.448, 7.494, 6.7], [2.748, 0.908, 9.837], [5.551, 7.765, 15.57], [3.612, 7.319, 6.43], [4.658, 4.572, 10.642], [7.721, 10.218, 5.962], [0.664, 5.128, 5.782], [2.115, 6.365, 8.479], [6.062, 6.389, 8.169], [6.226, 1.384, 13.753], [2.249, 4.91, 6.023], [8.604, 1.15, 8.255], [9.87, 1.815, 5.798], [7.14, 9.455, 14.48], [0.02, 8.693, 9.929], [8.775, 6.649, 10.24], [9.361, 3.34, 5.46], [0.924, 1.578, 5.333], [7.606, 2.42, 8.07], [9.434, 7.773, 7.978], [8.337, 8.736, 5.66], [9.984, 7.264, 9.372], [4.711, 6.505, 7.309], [6.333, 2.482, 10.952], [7.852, 10.403, 7.574], [10.119, 10.0, 11.965], [9.651, 4.77, 6.204], [9.295, 4.494, 7.777], [0.673, 6.234, 9.168], [6.132, 10.405, 5.617], [3.072, 6.178, 5.374], [6.956, 4.263, 12.708], [4.128, 8.732, 5.844], [7.008, 7.414, 7.394], [8.808, 6.131, 5.87], [6.715, 4.896, 8.158], [2.352, 7.602, 7.44], [2.016, 8.463, 11.979], [8.712, 0.802, 5.218], [5.304, 2.648, 15.809], [2.51, 1.845, 7.53], [9.141, 0.632, 9.712], [2.307, 1.32, 19.274], [10.068, 4.711, 12.466], [8.688, 1.672, 23.708], [8.319, 7.002, 19.615], [0.602, 8.501, 18.408], [1.603, 3.782, 18.854], [4.667, 8.621, 20.146], [8.658, 3.423, 21.754], [7.493, 1.197, 16.473], [8.59, 2.256, 12.174], [1.003, 8.658, 23.782], [7.08, 6.493, 17.754], [4.549, 9.519, 13.218], [4.705, 1.664, 20.177], [4.812, 5.16, 22.238], [8.691, 8.664, 23.718], [8.655, 10.412, 21.762], [7.026, 7.183, 12.212], [5.932, 3.414, 21.942], [3.442, 1.665, 23.72], [8.661, 6.922, 21.752], [9.696, 5.209, 20.053], [0.688, 6.917, 21.952], [8.377, 3.394, 19.64], [4.318, 5.202, 20.082], [4.593, 3.41, 18.204], [3.443, 8.656, 23.708], [7.402, 6.914, 23.334], [3.029, 4.992, 16.086], [10.068, 5.168, 22.239], [2.221, 2.19, 16.73], [8.036, 6.144, 14.849], [7.396, 3.418, 23.334], [3.409, 6.894, 21.76], [5.759, 5.104, 18.547], [8.697, 10.418, 19.646], [10.068, 8.663, 22.251], [3.402, 10.417, 21.763], [3.403, 3.405, 21.754], [3.441, 5.151, 23.714], [10.068, 1.666, 22.246], [1.001, 1.666, 23.776], [0.998, 5.166, 23.772], [7.399, 10.416, 23.342], [3.422, 7.106, 19.525], [9.625, 7.025, 18.052], [0.68, 3.416, 21.956], [2.153, 10.412, 23.351], [6.252, 8.661, 23.766], [0.681, 10.413, 21.968], [3.285, 3.129, 19.653], [0.279, 5.197, 18.228], [6.247, 5.165, 23.763], [7.564, 8.83, 19.254], [8.688, 5.172, 23.705], [6.043, 1.895, 17.721], [0.602, 1.912, 18.134], [4.352, 6.536, 17.796], [9.933, 8.578, 20.171], [2.151, 6.908, 23.345], [9.848, 5.11, 14.521], [1.568, 6.616, 18.994], [4.811, 1.665, 22.244], [9.696, 3.422, 18.209], [6.249, 1.671, 23.767], [9.874, 1.744, 20.121], [4.876, 0.249, 17.827], [4.819, 8.66, 22.241], [3.828, 10.419, 19.48], [5.927, 10.415, 21.957], [7.079, 3.67, 18.034], [2.152, 3.412, 23.343], [5.934, 6.91, 21.943], [7.125, 5.282, 20.007], [10.255, 10.388, 18.295], [0.099, 4.979, 16.288], [9.121, 0.811, 14.381], [7.872, 0.424, 12.903], [1.236, 3.795, 13.96], [1.231, 2.768, 11.339], [3.477, 8.063, 12.99], [0.305, 6.85, 14.303], [7.941, 9.025, 10.606], [2.456, 8.968, 19.004], [7.581, 7.626, 16.121], [6.089, 5.925, 13.062], [1.076, 8.236, 16.508], [4.325, 6.574, 12.221], [3.008, 3.19, 15.239], [2.919, 7.511, 14.726], [1.057, 9.371, 14.179], [10.171, 1.777, 16.375], [4.204, 6.406, 15.847], [5.345, 10.235, 14.928], [6.469, 3.466, 14.609], [7.417, 1.472, 19.295]]}, "structure_after_r2SCAN": {"cell_angstrom": [10.5, 10.5, 29.0], "elements": "Si Si Si O Si O Si O O O O Si Si Si Si O O Si O Si Si O O Si O Si O O Si O O Si O Si O Si Si O Si Si Si O O O O O O O O Si O O O O Si O O O O O O O O O O O O O O O O O O Hf Hf O O O O O O O O O Hf O O O O O O O O Hf O O O Hf O Hf O O Hf O Hf Hf Hf O O O Hf O O Hf Hf O O Hf O O Hf Hf O O O Hf Hf O O Hf Hf O Hf O O O O Hf Hf O O Hf O O O O O Po O O Ga O O O Po Ga O O Po O O O Ga Po Ga O", "tags": "1011110001110111010111011010011010000100011100000101010010010000010101112111121121112221222121112212112211222222221122221121211112112121121212211111111111111111111111", "positions_angstrom": [[1.056, 4.124, 12.263], [4.583, 10.281, 6.143], [3.583, 5.704, 11.063], [2.002, 0.662, 12.392], [1.188, 9.77, 12.549], [8.227, 4.042, 10.123], [7.96, 3.932, 8.529], [3.571, 0.845, 5.386], [2.392, 4.998, 7.648], [8.276, 3.4, 14.962], [6.183, 7.011, 9.702], [7.431, 7.491, 10.667], [2.43, 1.911, 5.902], [1.332, 7.992, 14.855], [4.906, 3.004, 10.487], [3.852, 2.391, 11.564], [4.439, 0.126, 7.746], [8.74, 1.91, 15.594], [9.932, 1.533, 7.402], [7.628, 3.411, 11.487], [9.457, 9.754, 10.463], [2.301, 5.101, 11.805], [4.771, 2.489, 8.924], [2.418, 1.692, 11.241], [5.451, 5.286, 14.585], [3.667, 1.329, 8.548], [3.161, 6.5, 9.723], [2.744, 3.464, 5.474], [8.448, 7.494, 6.7], [2.769, 0.912, 9.844], [5.615, 7.891, 15.449], [3.612, 7.319, 6.43], [4.694, 4.605, 10.586], [7.721, 10.218, 5.962], [0.664, 5.128, 5.782], [2.115, 6.365, 8.479], [6.062, 6.389, 8.169], [6.255, 1.456, 13.697], [2.249, 4.91, 6.023], [8.604, 1.15, 8.255], [9.87, 1.815, 5.798], [7.221, 9.541, 14.387], [0.039, 8.714, 9.899], [8.784, 6.68, 10.247], [9.361, 3.34, 5.46], [0.924, 1.578, 5.333], [7.606, 2.42, 8.07], [9.434, 7.773, 7.978], [8.337, 8.736, 5.66], [9.993, 7.278, 9.373], [4.711, 6.505, 7.309], [6.363, 2.523, 10.932], [7.852, 10.403, 7.574], [10.156, 10.056, 11.923], [9.651, 4.77, 6.204], [9.295, 4.494, 7.777], [0.674, 6.239, 9.165], [6.132, 10.405, 5.617], [3.072, 6.178, 5.374], [6.94, 4.351, 12.662], [4.128, 8.732, 5.844], [7.008, 7.414, 7.394], [8.808, 6.131, 5.87], [6.715, 4.896, 8.158], [2.352, 7.602, 7.44], [2.073, 8.586, 11.894], [8.712, 0.802, 5.218], [5.23, 2.729, 15.698], [2.51, 1.845, 7.53], [9.149, 0.664, 9.712], [2.309, 1.519, 19.198], [10.112, 4.809, 12.333], [8.717, 1.872, 23.551], [8.338, 7.178, 19.482], [0.624, 8.67, 18.269], [1.617, 3.976, 18.734], [4.679, 8.816, 19.991], [8.687, 3.623, 21.596], [7.44, 1.309, 16.384], [8.621, 2.366, 12.163], [1.033, 8.858, 23.624], [7.102, 6.641, 17.596], [4.64, 9.6, 13.137], [4.762, 1.861, 19.972], [4.842, 5.36, 22.081], [8.721, 8.864, 23.56], [8.684, 10.612, 21.604], [7.05, 7.3, 12.2], [5.962, 3.614, 21.784], [3.472, 1.865, 23.563], [8.69, 7.122, 21.595], [9.714, 5.429, 19.903], [0.717, 7.117, 21.795], [8.38, 3.587, 19.5], [4.339, 5.39, 19.927], [4.582, 3.605, 18.039], [3.473, 8.856, 23.551], [7.431, 7.114, 23.177], [3.011, 5.145, 15.957], [10.097, 5.368, 22.082], [2.221, 2.336, 16.642], [8.069, 6.246, 14.718], [7.426, 3.618, 23.177], [3.438, 7.094, 21.603], [5.775, 5.275, 18.401], [8.723, 10.584, 19.498], [10.097, 8.863, 22.094], [3.432, 10.617, 21.606], [3.433, 3.605, 21.597], [3.471, 5.351, 23.557], [10.098, 1.866, 22.089], [1.031, 1.866, 23.619], [1.028, 5.366, 23.615], [7.429, 10.616, 23.185], [3.439, 7.296, 19.396], [9.621, 7.201, 17.881], [0.71, 3.616, 21.798], [2.182, 10.612, 23.194], [6.282, 8.861, 23.608], [0.711, 10.613, 21.811], [3.299, 3.328, 19.514], [0.309, 5.389, 18.098], [6.276, 5.365, 23.606], [7.589, 9.009, 19.066], [8.718, 5.372, 23.548], [6.004, 2.039, 17.687], [0.597, 2.1, 18.057], [4.368, 6.716, 17.656], [9.943, 8.752, 20.013], [2.181, 7.108, 23.188], [9.887, 5.192, 14.404], [1.578, 6.81, 18.897], [4.841, 1.865, 22.087], [9.704, 3.643, 18.09], [6.279, 1.871, 23.61], [9.897, 1.932, 19.958], [4.844, 0.389, 17.669], [4.849, 8.86, 22.084], [3.815, 10.599, 19.349], [5.957, 10.615, 21.8], [7.07, 3.822, 17.889], [2.181, 3.612, 23.186], [5.963, 7.11, 21.786], [7.139, 5.452, 19.862], [10.299, 10.551, 18.17], [0.139, 5.108, 16.156], [9.135, 0.913, 14.334], [7.902, 0.549, 12.857], [1.214, 3.816, 13.879], [1.268, 2.837, 11.244], [3.551, 8.168, 12.872], [0.364, 6.919, 14.164], [7.968, 9.063, 10.561], [2.473, 9.151, 18.841], [7.652, 7.735, 16.002], [6.178, 6.035, 13.086], [1.146, 8.265, 16.401], [4.384, 6.635, 12.172], [3.02, 3.329, 15.18], [2.975, 7.617, 14.601], [1.077, 9.441, 14.119], [10.128, 1.941, 16.327], [4.226, 6.534, 15.747], [5.422, 10.27, 14.857], [6.452, 3.548, 14.584], [7.443, 1.648, 19.176]]}, "run_times": ["melt and quench of 2 cells with the learned potential PET-MAD, 64 runs (166 atoms): 2,006 to 6,921 s each on 4 vCPUs (AMD EPYC, Intel Xeon).", "r²SCAN relaxation, 128 runs (166 atoms): 451 to 1,874 s each on 16 vCPUs (AMD EPYC, Intel Xeon).", "HSE06 single point, 4 runs (166 atoms): 658 to 1,834 s each on 16 vCPUs (AMD EPYC, Intel Xeon)."]}